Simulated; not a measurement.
{"material": "amorphous Si₄₄Al₂₃B₁₉Ti₁₄ oxide", "family": "silicate glasses and oxynitrides", "design": {"base": "Si", "second": "Ti", "second_percent": 14, "third": "Al", "third_percent": 23, "fourth": "B", "fourth_percent": 19, "nitrogen": 0}, "nominal_atomic_percent": {"Al": 8.24, "B": 6.81, "O": 64.16, "Si": 15.77, "Ti": 5.02}, "method": "One cell of this glass, which learned potentials quenched from the melt and DFT then relaxed. One cell's values scatter about the glass's. Springs kept the hot anions from pairing. So fast a quench leaves more disorder than a real glass has, and the composition may really crystallise or unmix. VASP then calculated the cells in r²SCAN+rVV10 at one k-point, without spin. A cell counts as relaxed if no force is over 0.15 eV/Å. A learned potential proposes how the ions follow a strain or a field, and directions in which it slides are pinned. That can leave one cell's modulus a fifth too high. The moduli are Voigt's averages, an upper bound. Neighbours are counted within 1.32 times the cation's usual distance to its three nearest anions, and their means are over the cations. The mean bond length averages each kind of bond's median. The formation energy is from the elements' crystals and molecules, whose runs had their own cutoff and k-meshes, with no correction. The electrons' responses are plain r²SCAN's. The spectrum is of independent electrons on a finer mesh, with the empty bands raised by HSE06's shift. Tauc's line is fitted where α is 30,000 to 100,000 per cm, and no gap is given where it ends well below the cells' lowest transitions. The index is at 633 nm, from ε∞ in a finite field, with that spectrum's dispersion.", "check_against_measurements": {"summary": "Against measurements on dense films and bulk glasses of oxides and oxynitrides, this method's mean error, and its root-mean-square error in a change, were: density 1% low and 5% (45 cases); Young's modulus 18% low and 21% (29 cases); index 1% high and 3% (34 cases); dielectric constant κ 3% low and 37% (76 cases); Tauc gap 13% low and 23% (31 cases, and 1 with no value). Over amorphous materials of all sorts, they were 1% high and 2% for 50 bond lengths, and 1% high and 13% for 53 coordination numbers. No formation energy or thermal conductivity was compared.", "properties": {"density": {"bar": "met", "least_change_taken_as_resolved": "12%"}, "Young's modulus": {"bar": "missed, with an error in a change of 21% (23% among films), against a bar of 11% and 64% for predicting no change", "least_change_taken_as_resolved": "26%"}, "refractive index": {"bar": "missed, with an error in a change of 4.1% among films, against a bar of 3.5% and 19% for predicting no change", "least_change_taken_as_resolved": "7%"}, "dielectric constant κ": {"bar": "missed, with an error in a change of 37% (45% among films), against a bar of 15% and 90% for predicting no change", "least_change_taken_as_resolved": "57%"}, "Tauc gap": {"bar": "missed, with an error in a change of 23%, against a bar of 9% and 39% for predicting no change", "least_change_taken_as_resolved": "26%"}, "mean bond length": {"bar": "missed, with an error in a change of 2.7% among films, against a bar of 2% and 22% for predicting no change", "least_change_taken_as_resolved": "4%"}, "mean coordination number": {"bar": "missed, with an error in a change of 13% (15% among films), against a bar of 10% and 69% for predicting no change", "least_change_taken_as_resolved": "17%"}}}, "atoms_in_the_cell": {"Al": 9, "B": 7, "O": 66, "Si": 16, "Ti": 5}, "density_g_per_cm3": 2.471, "youngs_modulus_gpa": 80.414, "mean_coordination": 4.108, "mean_bond_length_angstrom": 1.67, "formation_energy_ev_per_atom": -2.967, "static_dielectric_constant": 5.466, "refractive_index": 1.595, "tauc_gap_ev": 4.924, "bulk_modulus_gpa": 46.352, "shear_modulus_gpa": 33.205, "electronic_dielectric_constant": 2.495, "hse06_gap_between_levels_at_gamma_ev": 4.789, "failures": [], "structure_from_the_learned_potential": {"cubic_cell_side_angstrom": 11.256, "positions_angstrom": {"Al": [[0.416, 8.035, 6.75], [4.641, 4.492, 6.484], [3.839, 7.57, 6.923], [8.237, 8.556, 6.05], [0.181, 10.532, 8.963], [0.946, 8.571, 3.234], [4.725, 7.261, 4.455], [9.592, 0.425, 10.598], [7.519, 4.819, 2.954]], "B": [[2.244, 3.26, 6.026], [10.59, 5.017, 9.931], [2.583, 5.519, 10.668], [7.199, 1.976, 9.208], [2.138, 3.604, 3.565], [10.198, 5.746, 7.562], [1.044, 9.26, 11.21]], "O": [[10.577, 3.692, 9.62], [11.016, 1.081, 9.776], [5.162, 0.458, 0.839], [0.492, 8.71, 8.453], [3.297, 4.352, 10.532], [1.068, 10.335, 10.468], [9.905, 10.74, 0.766], [2.989, 3.796, 7.032], [2.474, 9.471, 3.327], [3.025, 8.638, 9.66], [7.892, 4.589, 4.649], [7.529, 9.647, 7.229], [2.474, 5.961, 0.719], [7.803, 1.438, 8.127], [7.695, 8.911, 1.966], [7.986, 3.745, 1.69], [0.968, 7.954, 10.755], [8.198, 9.502, 4.496], [3.806, 8.501, 5.389], [8.872, 1.891, 11.15], [0.69, 2.667, 0.418], [9.974, 2.205, 2.249], [4.899, 3.434, 5.136], [6.713, 4.742, 6.967], [6.641, 1.102, 10.099], [8.048, 6.405, 2.595], [4.917, 8.393, 7.95], [7.711, 7.075, 0.06], [4.864, 4.206, 8.289], [5.512, 8.181, 10.476], [10.95, 5.399, 11.208], [9.922, 7.666, 1.162], [10.06, 8.988, 6.201], [7.913, 6.901, 6.046], [10.93, 6.484, 6.724], [7.098, 3.339, 9.356], [1.716, 2.028, 6.113], [0.828, 11.237, 7.55], [2.151, 3.995, 4.864], [5.684, 4.536, 2.822], [1.654, 2.7, 9.164], [3.9, 6.625, 3.065], [6.501, 5.922, 9.404], [4.171, 1.8, 9.888], [2.091, 6.138, 9.56], [9.558, 10.576, 9.124], [4.805, 10.534, 9.687], [3.367, 3.762, 2.863], [0.877, 9.339, 1.329], [1.169, 8.607, 5.188], [6.127, 8.099, 4.011], [10.345, 5.925, 8.945], [9.162, 0.298, 6.022], [10.718, 9.737, 3.195], [2.191, 7.46, 7.468], [6.074, 10.602, 3.122], [4.527, 6.209, 5.959], [7.521, 1.166, 2.005], [0.296, 0.132, 4.997], [5.304, 6.002, 0.57], [5.198, 1.843, 3.054], [2.697, 10.841, 5.746], [0.715, 0.607, 2.078], [1.07, 3.087, 2.964], [9.248, 4.876, 7.066], [0.751, 6.943, 2.666]], "Si": [[0.342, 2.536, 10.09], [11.079, 10.55, 1.802], [8.029, 5.3, 6.066], [8.344, 7.494, 1.486], [4.586, 8.96, 9.41], [4.876, 3.328, 3.56], [5.146, 0.635, 10.48], [1.371, 0.469, 6.157], [6.428, 4.562, 8.581], [6.252, 6.788, 10.755], [0.284, 2.163, 1.897], [8.556, 2.294, 1.42], [6.002, 0.694, 2.225], [2.591, 9.474, 4.907], [6.996, 9.281, 3.376], [1.763, 7.746, 9.131]], "Ti": [[0.231, 6.829, 0.944], [8.482, 11.072, 7.625], [4.055, 5.503, 1.764], [10.053, 10.378, 4.987], [3.354, 3.211, 9.118]]}}, "structure_relaxed_by_dft": {"cubic_cell_side_angstrom": 11.151, "positions_angstrom": {"Al": [[0.502, 7.989, 6.683], [4.706, 4.37, 6.483], [3.899, 7.487, 6.811], [8.216, 8.396, 5.977], [0.335, 10.471, 8.891], [0.884, 8.61, 3.171], [4.677, 7.091, 4.367], [9.308, 0.378, 10.265], [7.38, 4.794, 2.922]], "B": [[2.257, 3.368, 5.981], [10.426, 5.015, 9.845], [2.607, 5.429, 10.53], [7.42, 1.981, 9.768], [1.995, 3.663, 3.543], [10.137, 5.707, 7.445], [1.12, 9.29, 11.143]], "O": [[10.291, 3.682, 9.583], [10.784, 1.104, 9.595], [4.967, 0.293, 0.849], [0.624, 8.673, 8.377], [3.334, 4.271, 10.351], [1.196, 10.371, 10.411], [9.698, 10.803, 0.676], [2.968, 3.932, 7.007], [2.463, 9.427, 3.217], [3.151, 8.705, 9.497], [7.813, 4.42, 4.572], [7.5, 9.322, 7.28], [2.391, 5.791, 0.703], [7.897, 0.764, 9.049], [7.615, 8.78, 1.896], [7.611, 3.711, 1.592], [1.152, 7.977, 10.698], [8.074, 9.392, 4.478], [3.824, 8.394, 5.269], [8.479, 1.924, 10.903], [0.7, 2.662, 0.317], [9.756, 2.342, 2.003], [4.771, 3.277, 5.14], [6.65, 4.654, 6.899], [6.137, 1.777, 10.293], [8.129, 6.292, 2.553], [5.005, 8.332, 7.782], [7.672, 6.835, 0.026], [4.986, 3.65, 8.19], [5.564, 8.027, 10.298], [10.825, 5.393, 11.107], [9.854, 7.698, 1.022], [9.988, 8.98, 6.172], [7.867, 6.757, 5.894], [10.845, 6.47, 6.605], [7.54, 3.199, 9.036], [1.903, 2.066, 6.018], [1.074, 0.066, 7.55], [2.001, 4.091, 4.833], [5.542, 4.557, 2.932], [1.48, 2.846, 8.911], [3.69, 6.565, 3.043], [6.296, 5.598, 9.364], [3.679, 1.498, 9.812], [2.202, 6.148, 9.452], [9.701, 10.187, 9.009], [5.132, 10.48, 9.518], [3.254, 3.694, 2.865], [0.767, 9.369, 1.335], [1.182, 8.598, 5.112], [6.086, 7.869, 3.863], [10.277, 5.912, 8.825], [8.928, 0.317, 6.139], [10.518, 9.771, 3.186], [2.261, 7.414, 7.36], [5.966, 10.433, 3.119], [4.551, 6.087, 5.888], [7.378, 1.082, 1.936], [0.248, 0.235, 5.081], [5.223, 5.944, 0.633], [5.106, 1.817, 2.98], [2.757, 10.784, 5.593], [0.569, 0.721, 2.104], [0.907, 3.236, 2.89], [9.216, 4.79, 6.957], [0.712, 6.961, 2.627]], "Si": [[0.245, 2.555, 9.903], [10.827, 10.566, 1.76], [7.973, 5.164, 5.974], [8.315, 7.383, 1.41], [4.736, 8.926, 9.245], [4.759, 3.262, 3.563], [4.967, 0.683, 10.407], [1.481, 0.532, 6.106], [6.481, 4.247, 8.512], [6.189, 6.593, 10.64], [0.203, 2.27, 1.798], [8.274, 2.306, 1.345], [5.846, 0.604, 2.188], [2.635, 9.399, 4.791], [6.916, 9.121, 3.32], [1.9, 7.753, 9.04]], "Ti": [[0.276, 6.834, 0.895], [8.452, 10.711, 7.731], [3.941, 5.431, 1.776], [9.889, 10.414, 5.016], [3.256, 3.063, 8.996]]}}, "run_times": ["melt and quench on the learned potential PET-MAD-S 1.6 (with VASP's single points, to correct its pressure), 6 runs (98 to 103 atoms): 3,855 to 8,782 s each on 4 vCPUs (AMD EPYC, Intel Xeon).", "r²SCAN+rVV10 relaxation in VASP, 6 runs (98 to 103 atoms): 429 to 1,580 s each on 16 vCPUs (AMD EPYC, Intel Xeon).", "r²SCAN response to a field in VASP, 4 runs (98 to 103 atoms): 980 to 2,614 s each on 16 vCPUs (AMD EPYC, Intel Xeon).", "r²SCAN response to a field in VASP (again, by damped steps, as the Born charges had missed their sum rule), 2 runs (103 atoms): 2,410 to 2,687 s each on 16 vCPUs (AMD EPYC).", "r²SCAN+rVV10 force constants in VASP, 4 runs (98 to 103 atoms): 502 to 852 s each on 16 vCPUs (AMD EPYC, Intel Xeon).", "r²SCAN+rVV10 elastic constants in VASP, 6 runs (98 to 103 atoms): 910 to 1,403 s each on 16 vCPUs (AMD EPYC, Intel Xeon).", "HSE06 levels in VASP, 4 runs (98 to 103 atoms): 113 to 242 s each on 16 vCPUs (AMD EPYC).", "r²SCAN optical spectrum in VASP, 4 runs (98 to 103 atoms): 611 to 770 s each on 16 vCPUs (AMD EPYC)."]}